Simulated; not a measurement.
{"formula": "CsZnAsTe3", "space_group": "P2_1/m", "property": "electric field gradients and quadrupole couplings", "method": {"name": "r²SCAN+rVV10", "program": "dft", "known_error": "In our tests on 74 crystals, 83 quadrupole couplings of various elements lay typically 10% from the measured ones, and within 25% four times in five, though small ones can be far off."}, "notes": ["The gradients are for atoms at rest. Vzz is the tensor's principal value of largest size. A coupling is the size of eQVzz/h, for the isotope's tabulated quadrupole moment Q (Stone, IAEA, INDC(NDS)-0833, 2021). A site's number counts its element's sites in the structure's order.", "Spin–orbit coupling is left out, which can move the gradients at and beside Te. In our tests it moved some heavy elements' by next to nothing, and Bi's in Bi₂Se₃ by over half.", "The remaining notes are on the crystal's structure and ground state.", "The gap in r²SCAN+rVV10 is typically 20 to 30% too narrow, by our tests."], "structure": {"cell": {"a": 9.846, "b": 4.279, "c": 10.689, "beta": 111.96}, "sites": [["Cs", "2e", 0.2182, 0.25, 0.2605], ["Zn", "2e", 0.0817, 0.25, 0.6166], ["As", "2e", 0.6671, 0.25, 0.118], ["Te", "2e", 0.1314, 0.25, 0.8774], ["Te", "2e", 0.5243, 0.25, 0.8527], ["Te", "2e", 0.7946, 0.25, 0.4479]], "relaxed_in": "r²SCAN+rVV10", "starting_structure": "a calculated one from the Alexandria database"}, "values": {"sites": {"Cs": {"Vzz_1e21_V_per_m2": -5.27, "asymmetry": 0.8, "isotope": "133Cs", "quadrupole_coupling_size_MHz": 0.437, "highest_NQR_line_MHz": 0.087}, "Zn": {"Vzz_1e21_V_per_m2": -0.94, "asymmetry": 0.45, "isotope": "67Zn", "quadrupole_coupling_size_MHz": 2.77, "highest_NQR_line_MHz": 0.801}, "As": {"Vzz_1e21_V_per_m2": -5.98, "asymmetry": 0.25, "Vzz_axis": "towards a neighbouring Te", "isotope": "75As", "quadrupole_coupling_size_MHz": 45.0, "highest_NQR_line_MHz": 22.7}, "Te1": {"Vzz_1e21_V_per_m2": 13.0, "asymmetry": 0.68}, "Te2": {"Vzz_1e21_V_per_m2": 30.7, "asymmetry": 0.3}, "Te3": {"Vzz_1e21_V_per_m2": -8.09, "asymmetry": 0.28}}}, "ground_state": {"method": "r²SCAN+rVV10", "program": "dft", "energy_above_hull_meV_per_atom": 32, "magnetic_order": "none"}, "notes_on_the_results": {"notes": ["By Löwdin's projections, As's p orbital along the axis of Vzz holds 0.99 electrons, and the two across it 0.97 each on average. These counts move charge from anions to cations, so they compare only between sites with like neighbours, and to about 0.03 electron. In our tests an imbalance of under 0.2 electron followed the gradient poorly."]}, "run_times": {"this_property": ["r²SCAN+rVV10 single point with electric field gradients (12 atoms, 100 k-points): 10 s on 16 vCPUs (Intel Xeon).", "r²SCAN+rVV10 single point (12 atoms, 100 k-points): 10 s on 16 vCPUs (AMD EPYC).", "Together these used 5.3 vCPU-minutes."]}}